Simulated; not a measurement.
{"formula": "InSe", "space_group": "P6_3/mmc", "property": "Seebeck coefficient against doping and temperature", "of": {"carriers": "electrons"}, "method": {"name": "Boltzmann equation at a constant relaxation time, on HSE06's bands with spin–orbit coupling, as our own script fitted them to its levels and r²SCAN's", "program": "The DFT code and BoltzTraP2 26.3.1", "known_error": "In our tests on 16 doped crystals with gaps under 1 eV in r²SCAN, it missed 66 measured coefficients by 20 μV/K in the median, and nine in ten by under 70. Our checks add no k-points between the lines that a note describes, so a value can occasionally be off by several times what they show, above all where many bands cross near an edge, as in a supercell."}, "notes": ["Each mass is that of one parabolic band with as many electrons and the same conductivity or Seebeck coefficient.", "The values without an axis are for grains of all orientations side by side.", "While one sign of carrier conducts, the coefficient depends on how the relaxation time changes with energy, and not on its length. The second set of values has scattering in proportion to the density of states, which in doped crystals missed measurements by more, nearly always falling short, and sometimes had the wrong sign.", "Doping only moves the Fermi level in the static crystal's bands, which is crude at 10²¹ per cm³. Phonon drag and polarons are left out, and whether the crystal can be so doped or so heated isn't calculated."], "caution": "Some of these results are doubtful; see the notes after them.", "structure": {"cell": {"a": 4.017, "c": 16.931}, "sites": [["In", "4f", "1/3", "2/3", 0.1677], ["Se", "4f", "1/3", "2/3", 0.5928]], "relaxed_in": "r²SCAN+rVV10", "starting_structure": "a calculated one from the Materials Project"}, "values": {"net_doping_per_cm3": [1e+18, 1e+19, 1e+20, 1e+21], "seebeck_coefficient_microvolt_per_K": {"300 K": [-234, -82, -23, null], "600 K": [-323, -146, -53, null], "900 K": [-382, -197, -93, null]}, "seebeck_coefficient_with_scattering_by_density_of_states_microvolt_per_K": {"300 K": [-187, -48, -5, null], "600 K": [-269, -98, -4, null], "900 K": [-320, -137, -10, null]}, "seebeck_coefficient_by_axis_microvolt_per_K": {"a": {"300 K": [-235, -83, -23, null], "600 K": [-326, -148, -55, null], "900 K": [-385, -200, -97, null]}, "c": {"300 K": [-232, -80, -22, null], "600 K": [-320, -143, -51, null], "900 K": [-378, -193, -86, null]}}, "conductivity_over_relaxation_time_1e18_per_ohm_m_s": {"300 K": [0.21, 1.9, 13, null], "600 K": [0.19, 1.8, 13, null], "900 K": [0.18, 1.7, 12, null]}, "conductivity_over_relaxation_time_by_axis_1e18_per_ohm_m_s": {"a": {"300 K": [0.19, 1.7, 13, null], "600 K": [0.18, 1.7, 12, null], "900 K": [0.16, 1.6, 12, null]}, "c": {"300 K": [0.26, 2.3, 15, null], "600 K": [0.23, 2.1, 14, null], "900 K": [0.21, 2.0, 14, null]}}, "undoped_seebeck_coefficient_microvolt_per_K": {"600 K": -443, "900 K": -310}, "undoped_seebeck_coefficient_with_scattering_by_density_of_states_microvolt_per_K": {"600 K": -964, "900 K": -654}, "undoped_seebeck_coefficient_by_axis_microvolt_per_K": {"a": {"600 K": -861, "900 K": -581}, "c": {"600 K": -49, "900 K": -37}}, "undoped_conductivity_over_relaxation_time_1e18_per_ohm_m_s": {"600 K": 3.3e-05, "900 K": 0.0027}, "undoped_conductivity_over_relaxation_time_by_axis_1e18_per_ohm_m_s": {"a": {"600 K": 2.4e-05, "900 K": 0.002}, "c": {"600 K": 5.2e-05, "900 K": 0.004}}, "undoped_carriers_of_each_sign_per_cm3": {"600 K": 120000000000000.0, "900 K": 1.1e+16}, "fermi_level_above_the_conduction_band_bottom_eV": {"300 K": [0.0, 0.12, 0.47, null], "600 K": [-0.06, 0.1, 0.46, null], "900 K": [-0.15, 0.06, 0.42, null]}, "conductivity_mass_in_electron_masses": {"300 K": [0.13, 0.15, 0.21, null], "600 K": [0.14, 0.15, 0.22, null], "900 K": [0.16, 0.16, 0.23, null]}, "seebeck_mass_in_electron_masses": {"300 K": [0.13, 0.13, 0.16, null], "600 K": [0.13, 0.14, 0.19, null], "900 K": [0.14, 0.14, 0.24, null]}, "highest_power_factor_over_relaxation_time_1e10_W_per_m_K2_s": {"300 K": 1.4, "600 K": 4.3, "900 K": 15}, "doping_at_that_power_factor_per_cm3": {"300 K": 4e+18, "600 K": 1e+20, "900 K": 1e+20}, "seebeck_coefficient_at_that_power_factor_microvolt_per_K": {"300 K": -135, "600 K": -54, "900 K": -95}, "with_a_coefficient_of_at_least_100_microvolt_per_K": {"highest_power_factor_over_relaxation_time_1e10_W_per_m_K2_s": {"600 K": 3.9, "900 K": 8.3}, "doping_at_that_power_factor_per_cm3": {"600 K": 1e+19, "900 K": 6e+19}, "seebeck_coefficient_at_that_power_factor_microvolt_per_K": {"600 K": -134, "900 K": -101}}, "gap_of_these_bands_eV": 1.18}, "ground_state": {"method": "r²SCAN+rVV10", "program": "dft", "energy_above_hull_meV_per_atom": 0, "magnetic_order": "none"}, "notes_on_the_results": {"notes": ["The bands are r²SCAN's, corrected by a fit to HSE06's own levels at 35 k-points. Near the edges the fit misses a point that is left out of it by about 2 meV, on average.", "The bands have a gap of 1.18 eV, against a gap of 0.86 eV in r²SCAN with spin–orbit coupling.", "The sums count the calculated bands' states within 1.2 eV of the band edges, with BoltzTraP2's limit on the Fermi function's argument (fd._FD_XMAX) set to 60. For the second set, our script finds the mean squared velocity at each energy in bins of 0.005 meV, on up to eight randomly shifted k-meshes.", "BoltzTraP2 interpolated the bands from 119 k-points that symmetry leaves distinct, and misses further points near the edges by about 1 meV. The crystal's lattice planes lie up to 16.9 Å apart, so each k-point near a band edge was put on a line of 12 across the zone, at right angles to those planes. As a check, the sums were repeated with lines of half as many, and with a Fourier series that is smoother from one line to the next, each time with other random shifts. That changes the given tables of Seebeck coefficients and conductivities by 5% or less, with a coefficient's size taken as at least 86 μV/K and at most 500.", "The undoped values hang on the gap, and the coefficient above all on the assumption that electrons and holes have the same relaxation time. At 600 and 900 K they hold only for a perfect crystal, since a real one's defects can outnumber so few carriers. At 300 K so few carriers cross the gap that they aren't given.", "A null Seebeck coefficient at one doping is where the Fermi level would lie over 0.5 eV beyond the gap, which wasn't calculated.", "The highest power factor is sought among the dopings of 10¹⁷ to 10²¹ per cm³ that give the coefficient the carriers' own sign, and leave the Fermi level within 0.5 eV of the gap. At 600 and 900 K it is still rising at one of those limits. At 600 and 900 K its coefficient is under 100 μV/K in size, so the carriers' own conduction of heat would leave a poor thermoelectric.", "The remaining notes are on the crystal's structure and ground state.", "At its size, the gap in r²SCAN+rVV10 is typically 20 to 40% too narrow, by our tests, and can be under half the real one."]}, "run_times": {"this_property": ["r²SCAN single point, 2 runs (8 atoms): 5 s (72 k-points) and 9 s (243 k-points) on 4 vCPUs (Intel Xeon 6975P-C).", "r²SCAN single point with band energies, 2 runs (8 atoms, 128 k-points): 8 s (bands at 3 k-points) and 9 s (bands at 78 k-points) on 4 vCPUs.", "r²SCAN+SOC single point with band energies, 4 runs (8 atoms, 98 k-points): from 10 s (bands at 24 k-points) to 18 s (bands at 15 k-points) on 16 vCPUs (AMD EPYC), summing to 60 s.", "r²SCAN+SOC single point with band energies, 2 runs (8 atoms, 98 k-points): 18 s (bands at 3 k-points) and 20 s (bands at 4 k-points) on 4 vCPUs (AMD EPYC).", "Gaussian-process model of a hybrid's correction to the bands, 3 runs: 1 s each on 4 vCPUs (AMD EPYC), summing to 3 s.", "HSE06+SOC single point with band energies, 2 runs (8 atoms, 16 k-points, light settings): 76 s (bands at 13 k-points) and 1.8 min (bands at 18 k-points) on 16 vCPUs (AMD EPYC).", "BoltzTraP2, band interpolation and Boltzmann transport, 3 runs (8 atoms, 7 bands): from 15 s (101 irreducible k-points) to 16 s (119 irreducible k-points) on 4 vCPUs (AMD EPYC), summing to 47 s.", "Together these used 73 vCPU-minutes."]}}